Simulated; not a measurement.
{"formula": "SrPu4O12", "space_group": "C2/m", "property": "magnetic ground state among collinear orders", "method": {"name": "r²SCAN+U (U = 1 eV on Pu)", "program": "dft", "known_error": "Our tests don't give its error for the magnetic order of a compound of Np or Pu, and it can choose the wrong order, or give one to a crystal that really has none."}, "notes": ["The moments are spins alone, and a site's is that within a sphere whose radius is about 0.4 of its atom's shortest bond.", "A label such as Pu1 counts that element's sites, in the structure's order.", "The values with spin–orbit coupling rest on a further run, with no atom moved and the spins started along c. All the others leave it out. A small change in an actinide's spin doesn't show that the coupling matters little.", "The moments on plutonium are the spins alone, without the orbital moment, which opposes the spin and is usually as large or larger. The real moments on plutonium, and their order, may be quite different, or they may vanish.", "With a U, an order of the f orbitals can distort a crystal far more than it really does."], "caution": "Some of these results are doubtful; see the notes after them.", "structure": {"cell": {"a": 11.601, "b": 8.316, "c": 8.298, "beta": 134.05}, "sites": [["Sr", "2a", 0, 0, 0], ["Pu", "4e", 0.25, 0.25, 0], ["Pu", "4f", 0.25, 0.25, 0.5], ["O", "4i", 0.2324, 0, 0.4316], ["O", "4i", 0.2445, 0, 0.0512], ["O", "8j", 0.0197, 0.2461, 0.821], ["O", "8j", 0.2152, 0.2103, 0.6808]], "relaxed_in": "r²SCAN+U (U = 1 eV on Pu)", "starting_structure": "a calculated one from the Alexandria database"}, "values": {"magnetic_order": "ferromagnetic", "kind_of_order_is_decided_in_this_method": true, "net_moment_μB_per_formula_unit": 10.0, "magnetisation_T": 0.41, "site_moments_μB": {"Pu1": 2.71, "Pu2": 1.86, "O2": -0.1, "O1": -0.12, "O3": -0.15, "O4": -0.13}, "with_spin_orbit": {"sizes_of_spin_moments_μB": {"Pu": {"from": 1.72, "to": 2.52}}, "net_spin_moment_μB_per_formula_unit": 9.48}, "without_it_on_the_same_k_points": {"sizes_of_spin_moments_μB": {"Pu": {"from": 1.86, "to": 2.71}}, "net_spin_moment_μB_per_formula_unit": 10.0}, "list_of_orders": [{"order": "parallel spins", "energy_meV_per_magnetic_atom": 0}, {"order": "spins opposed in none of the Pu1–Pu2 pairs at 4.15 Å, none of the Pu1–Pu1 pairs at 4.16 Å, none of the Pu2–Pu2 pairs at 4.16 Å, half of the Pu1–Pu2 pairs at 4.17 Å and half of the Pu1–Pu1 pairs at 5.80 Å", "energy_meV_per_magnetic_atom": 4.7}, {"order": "spins opposed in half of the Pu1–Pu2 pairs at 4.15 Å, all of the Pu1–Pu1 pairs at 4.16 Å, none of the Pu2–Pu2 pairs at 4.16 Å, half of the Pu1–Pu2 pairs at 4.17 Å and all of the Pu1–Pu1 pairs at 5.80 Å", "energy_meV_per_magnetic_atom": 5.1}, {"order": "spins opposed in all of the Pu1–Pu2 pairs at 4.15 Å, all of the Pu1–Pu1 pairs at 4.16 Å, all of the Pu2–Pu2 pairs at 4.16 Å, all of the Pu1–Pu2 pairs at 4.17 Å and none of the Pu1–Pu1 pairs at 5.80 Å", "energy_meV_per_magnetic_atom": 20}]}, "ground_state": {"method": "r²SCAN+U", "program": "dft", "energy_above_hull_meV_per_atom": 168}, "notes_on_the_results": {"notes": ["By their coarse meshes of k-points, the list's energies can be several meV off.", "The crystal's relaxation moved far from the starting structure.", "The crystal's relaxation began in space group I4/mmm with 17 atoms in the primitive cell, and didn't keep that symmetry.", "The pairs that O bridges at over 140° are Pu–O–Pu at 4.16 Å (154 to 157°).", "This is the lowest state found from 19 collinear starts. The list's distances and energies, per Pu, are from rougher runs with fewer k-points, on the structure relaxed from parallel spins. With the full k-points, and relaxed only where that promised a gain, the best other state of short period (spins opposed in all of the Pu1–Pu2 pairs at 4.15 Å, none of Pu1–Pu1 at 4.16 Å, none of Pu2–Pu2 at 4.16 Å, none of Pu1–Pu2 at 4.17 Å and all of Pu1–Pu1 at 5.80 Å) lies 5.7 meV per Pu higher. An order that turns over less often, as with two layers up and two down, or unevenly, as with one spin in four, lies closer to parallel spins, at +4.8 meV per Pu with the full k-points, but isn't counted as the best other state. At least one more order whose period is longer than the shortest in its direction lies closer too, and isn't counted either. The list leaves out further states, from +5.3 up.", "The electrons with a U may settle in several states, and this is the lowest that a search found in this cell. The orbitals with a U have less symmetry than the starting structure, and the atoms were free to follow."]}}